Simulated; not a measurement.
{"formula": "Y2Ni4ZnSn3", "space_group": "P-4m2", "property": "Bader charges", "method": {"name": "r²SCAN, with Bader's analysis of the density", "program": "our DFT code", "known_error": "In our tests on over 100 crystals, our DFT code's and VASP's mean charges of an element differed by 0.01 e in the median, and by about 0.3 e at most, in perchlorates, where our DFT code's match a calculation with all the electrons."}, "notes": ["Sites are numbered by element in the order of the structure's list, and are given only where an element's atoms differ by 0.05 e or more.", "A Bader charge is not an oxidation state: in a salt it's usually smaller, and in an alloy it also counts how the atoms share the space.", "Our own script averages the atoms' charges, and gives any maximum of the density on a bond between two like atoms of a non-metal or metalloid to those atoms.", "Electrons between the atoms, as in an electride, count as an atom's unless the density has a maximum there.", "The values leave out spin–orbit coupling."], "values": {"mean_charges_e": {"Y": 1.74, "Ni": -0.66, "Zn": -0.07, "Sn": -0.26}, "charges_of_unlike_sites_e": {"Ni1": -0.51, "Ni2": -0.51, "Ni3": -0.8, "Sn1": -0.19, "Sn2": -0.3}, "mean_basin_volumes_Å3": {"Y": 16.3, "Ni": 16.7, "Zn": 15.9, "Sn": 22.6}}, "structure": {"cell": {"a": 4.255, "c": 10.111}, "sites": [["Y", "2g", 0, 0.5, 0.2499], ["Ni", "1a", 0, 0, 0], ["Ni", "1b", 0.5, 0.5, 0], ["Ni", "2g", 0, 0.5, 0.6259], ["Zn", "1c", 0.5, 0.5, 0.5], ["Sn", "1d", 0, 0, 0.5], ["Sn", "2g", 0, 0.5, 0.868]], "relaxed_in": "r²SCAN", "starting_structure": "a calculated one from the Alexandria database"}, "ground_state": {"method": "r²SCAN", "program": "our DFT code", "energy_above_hull_meV_per_atom": 47, "magnetic_order": "none"}, "run_times": {"this_property": ["Our DFT code, r²SCAN single point with Bader charges (10 atoms, 486 k-points): 54 s on 4 vCPUs (AMD EPYC)."]}}